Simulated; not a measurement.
{"formula": "MnIr5Al6", "space_group": "Cmmm", "property": "magnetic moments under pressure", "method": {"name": "r²SCAN, from cells of slightly less and more volume with the shape and atoms relaxed, at 0 K", "program": "dft", "known_error": "In our tests of r²SCAN on three strongly magnetic metals, the net moment's fall with pressure was within 12% of the measured one in two of them, but three times too small in YFe₂, and in 29 crystals whose d ln m/d ln V was 1 or more, another meta-GGA found no magnetic order in half, and typically differed by a factor of two in the rest."}, "notes": ["The values leave out spin–orbit coupling.", "The remaining notes are on the crystal's structure and ground state.", "r²SCAN can give a metal moments that are too large, or that the real one lacks, and can choose the wrong order."], "caution": "Some of these results are doubtful; see the notes after them.", "values": {"log_moment_slope_with_log_volume": 4.63, "hydrostatic_bulk_modulus_GPa": 227}, "structure": {"cell": {"a": 4.241, "b": 12.605, "c": 5.941}, "sites": [["Mn", "2a", 0, 0, 0], ["Ir", "2d", 0, 0, 0.5], ["Ir", "4i", 0, 0.3348, 0], ["Ir", "4j", 0, 0.3318, 0.5], ["Al", "4l", 0, 0.5, 0.2468], ["Al", "8n", 0, 0.1639, 0.2447]], "relaxed_in": "r²SCAN", "starting_structure": "a calculated one from the Alexandria database"}, "ground_state": {"method": "r²SCAN", "program": "dft", "energy_above_hull_meV_per_atom": 41, "magnetic_order": "antiferromagnetic"}, "notes_on_the_results": {"notes": ["With 2% less and more volume (steps of 0.02 in ln V), and the shape and atoms relaxed, in the same magnetic order, the pressure changes by +4.78 and −4.30 GPa, which is a bulk modulus of 227 GPa. Each 1% of volume changes a by 0.34%, b by 0.31% and c by 0.35%.", "The integral of the spin density's size, which is 0.18 μB per atom, changes by −8.14% when squeezed and by +10.36% when stretched, so d ln m/d ln V is 4.63.", "Its elastic constants didn't settle whether the structure is mechanically stable, and these results are for it with its symmetry kept."]}, "run_times": {"this_property": ["r²SCAN relaxation in a fixed cell, 8 runs (24 atoms, 288 k-points, spin-polarised): from 41 s (3 steps) to 95 s (4 steps) on 16 vCPUs (AMD EPYC), summing to 9.3 min."]}}